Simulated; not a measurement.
{"molecule": "SbCl2(NHtBu)", "what": "The cross section and rate for the ionisation of (tert-butylamido)dichloroantimony by electrons, with its polarisability, in the gas", "formula": "C4H10Cl2NSb", "ligands": {"NHtBu": "tert-butylamido"}, "about": "Each species is calculated as one molecule in vacuum, in its lowest form found. Molecules are chosen to fill series, and some have never been made.", "series": ["The ions of MCl2(NHtBu), in the gas", "The ions of Sb(NHtBu)X2, in the gas", "The ions of SbCl2X, in the gas"], "method": {"structure": "The lowest form found of the neutral, a singlet, from starts that the learned potential OrbMol-v2 proposed. It was relaxed in ωB97X-D3(BJ), in PySCF.", "cross_section": "The binary-encounter-Bethe (BEB) model of Kim and Rudd (Phys. Rev. A 50, 3954), a formula with no fitted constant, on the binding and kinetic energies of Hartree–Fock orbitals from PySCF 2.15.1. Those are in def2-TZVP. The level with the largest share (74%) of the orbital that ωB97X-D3(BJ)'s ion lacks is moved to ωB97M-V's vertical ionisation energy, as is any that lies above that, and the others keep Hartree–Fock's energies, which are often too deep. The rates depend strongly on those levels, so they're rougher than the peak. It's the total over all the ions that a collision gives, but leaves out excitation followed by autoionisation. Orbitals of like energies are listed together. Atoms beyond Ne have that basis uncontracted, and SBKJC core potentials, after Huo and Kim (Chem. Phys. Lett. 319, 576). Ionisation from those cores is left out.", "on_G₀W₀'s_levels": "The same sum, on ωB97X-D3(BJ)'s orbitals in that basis, with their binding energies from PySCF's G₀W₀ (density-fitted, by analytic continuation), and with no level moved. Each estimates a band of the photoelectron spectrum, without spin–orbit coupling, though beyond about 20 eV a real band often breaks up into satellites. Levels that DFT puts deeper than 40 eV only keep DFT's energies, and are marked so. A level's make-up is Löwdin's, in the free atoms' orbitals.", "dipole_and_polarisability": "ωB97M-V without its VV10 term, in PySCF, with all electrons in x2c-TZVPPall and diffuse functions. The polarisability is the electronic part alone, from the dipole in small static fields."}, "checks_against_measurements": ["On 13 measured peak cross sections of main-group molecules (etchants, CO2 and halides of Si, Ga, Ge and Sn), BEB on Hartree–Fock's levels is off by a mean of 1.54 Å² (20.6%), and it misses the limits that were set beforehand (20% in values, 50% in their differences, and 85% of those with the right sign). Its mean signed error is -9.8%, and its largest is 3.71 Å². Its differences between related molecules are 38% off, and 10 of the 11 that are clearly not zero have the right sign. On those 13, BEB on G₀W₀'s levels is off by 22.7%, and misses the limits too. On 7 more (alcohols, oxides of nitrogen and C2H2), which are too few to judge, the two are off by 12.5% and 20.6%, or 16.1% and 19.5% with a rough value for SiMe4.", "The rates, and the cross sections away from the peak, aren't checked.", "On 240 measured photoelectron bands up to 20 eV, of 50 small closed-shell molecules with no metal (matched in order), G₀W₀ is off by a mean of 0.24 eV (1.6%) and at most 1.0 eV, which passes the limit of 3% that was set beforehand. On 58 measured first bands of closed shells, many with heavy atoms, G₀W₀ is off by a mean of 0.15 eV (1.3%) and at most 0.5 eV, which passes the limit of 3% that was set beforehand. Radicals' aren't checked.", "On 16 measured polarisabilities (of hydrides, halides, three metallocenes and OsO4), ωB97M-V is off by a mean of 0.31 Å³ (3.6%), which passes the limit of 6% that was set beforehand, as do its trends. It had no case like this one, so this counts as unchecked."], "vertical_ionisation_energy_eV": {"ωB97M-V": 9.06, "PBE0-D3(BJ)": 8.87, "r²SCAN-D4": 8.76, "B2GP-PLYP-D3(BJ)": 9.07, "CCSD(T)": 9.15}, "Hartree–Fock_orbitals_[binding_eV,kinetic_eV,electrons]": [[10.3, 25.0, 2], [10.6, 38.0, 2, "moved to the ionisation energy"], [12.0, 24.2, 2], [12.4, 24.2, 2], [12.5, 26.7, 2], [13.2, 28.2, 4], [13.6, 29.4, 2], [13.9, 27.2, 2], [14.3, 26.6, 4], [14.8, 31.3, 2], [15.2, 27.0, 2], [15.6, 26.4, 2], [16.9, 25.9, 4], [17.9, 28.8, 2], [19.7, 23.3, 2], [21.2, 33.5, 2], [25.8, 34.5, 4], [28.3, 39.1, 2], [28.9, 14.5, 2], [29.7, 15.1, 2], [32.7, 42.5, 2], [305.9, 435.9, 8], [423.4, 601.9, 2]], "BEB_cross_section_Å²": {"10 eV": 0.14, "12 eV": 0.696, "15 eV": 2.78, "20 eV": 7.91, "30 eV": 15.3, "50 eV": 21.3, "70 eV": 22.5, "100 eV": 21.7, "200 eV": 17.0, "500 eV": 9.84, "1000 eV": 5.92}, "its_peak": {"eV": 72, "Å²": 22.5}, "BEB_rate_coefficient_for_Maxwellian_electrons_m³_per_s": {"kT = 2 eV": {"value": 4.8e-16, "with_the_methods'_highest_and_lowest_ionisation_energies": [4.7e-16, 5.2e-16]}, "kT = 3 eV": {"value": 4.1e-15, "with_the_methods'_highest_and_lowest_ionisation_energies": [4e-15, 4.3e-15]}, "kT = 5 eV": {"value": 2.8e-14, "with_the_methods'_highest_and_lowest_ionisation_energies": [2.8e-14, 2.9e-14]}, "kT = 10 eV": {"value": 1.5e-13, "with_the_methods'_highest_and_lowest_ionisation_energies": [1.5e-13, 1.5e-13]}}, "on_G₀W₀'s_levels": {"G₀W₀_levels_[binding_eV,kinetic_eV,electrons,make-up]": [[9.4, 41.3, 2, "63% N 2p"], [10.1, 24.9, 2, "40% Cl 3p, 24% Sb 5p"], [11.2, 24.4, 2, "98% Cl 3p"], [11.5, 24.1, 2, "91% Cl 3p"], [11.6, 26.6, 2, "82% Cl 3p"], [12.1, 30.8, 2, "46% C 2p, 30% Cl 3p"], [12.4, 29.8, 2, "48% C 2p, 25% Cl 3p"], [12.6, 26.5, 2, "34% C 2p, 34% Cl 3p"], [13.0, 29.0, 2, "35% Cl 3p, 25% C 2p"], [13.4, 23.9, 2, "52% Cl 3p"], [13.5, 28.6, 2, "52% C 2p, 38% H 1s"], [13.8, 32.2, 2, "46% C 2p, 34% H 1s"], [14.2, 27.4, 2, "56% C 2p, 32% H 1s"], [14.6, 26.8, 2, "43% C 2p, 25% H 1s"], [15.7, 26.7, 4, "57% C 2p, 22% H 1s"], [16.5, 29.4, 2, "52% C 2p, 21% H 1s"], [18.0, 28.0, 2, "25% N 2p, 21% Sb 5s"], [19.0, 29.4, 2, "20% N 2p, 20% Sb 5s"], [22.8, 35.2, 4, "46% C 2s, 32% H 1s"], [24.3, 14.6, 2, "91% Cl 3s"], [24.4, 40.1, 2, "32% C 2s, 20% N 2s"], [25.2, 15.2, 2, "72% Cl 3s"], [27.8, 42.3, 2, "37% N 2s, 29% C 2s"], [280.0, 435.5, 8, "99% C 1s", "DFT's"], [392.2, 601.4, 2, "100% N 1s", "DFT's"]], "BEB_cross_section_Å²": {"10 eV": 0.081, "12 eV": 0.84, "15 eV": 3.8, "20 eV": 9.74, "30 eV": 17.9, "50 eV": 24.3, "70 eV": 25.3, "100 eV": 24.2, "200 eV": 18.7, "500 eV": 10.8, "1000 eV": 6.45}, "its_peak": {"eV": 69, "Å²": 25.3}, "BEB_rate_coefficient_for_Maxwellian_electrons_m³_per_s": {"kT = 2 eV": 5.9e-16, "kT = 3 eV": 5.1e-15, "kT = 5 eV": 3.4e-14, "kT = 10 eV": 1.8e-13}, "agreement": "Its first level, at 9.37 eV, is 3% above ωB97M-V's vertical ionisation energy. Its peak is 12% above that on Hartree–Fock's levels, and its rate at kT = 3 eV is 25% above theirs."}, "in_ωB97M-V": {"dipole_moment_D": 3.49, "mean_polarisability_Å³": 19.0}, "atoms_in_ωB97X-D3(BJ)_Å": "Sb 0.000 0.000 0.000; Cl 1.559 0.332 -1.752; Cl -1.450 1.722 -0.617; C 0.304 -3.132 -0.009; C -0.793 -2.770 -1.016; C -0.270 -2.964 -2.447; C -2.025 -3.653 -0.779; N -1.185 -1.367 -0.798; H 1.231 -2.562 -0.199; H 0.566 -4.198 -0.090; H -0.029 -2.944 1.025; H -1.049 -2.696 -3.179; H 0.605 -2.324 -2.631; H 0.014 -4.014 -2.625; H -2.839 -3.368 -1.466; H -1.790 -4.715 -0.952; H -2.393 -3.533 0.251; H -1.801 -1.008 -1.518", "run_times": ["ωB97X-D3(BJ) relaxations of a neutral species, with its vibrations, and its single points in four functionals and with spin–orbit coupling, and its ions at that structure, its Hartree–Fock orbitals and its dipole in small fields, in PySCF (18 atoms): 1,295 s on 8 vCPUs (AMD EPYC).", "ωB97X-D3(BJ) single points of a neutral and its cation, with the neutral's Hartree–Fock orbitals and G0W0 levels, in PySCF (18 atoms): 211 s on 8 vCPUs (AMD EPYC)."]}